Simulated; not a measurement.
{"material": "Cu(111) on SiO₂(111) (α-cristobalite structure)", "family": "metal films on oxides and halides", "design": {"metal": "Cu(111)", "substrate": "cristobalite-SiO2(111)"}, "interface": "Cu(111) on SiO₂(111) (α-cristobalite structure)", "metal_structure": "fcc", "model": "A clean film on a clean face, at 0 K. It is strained to a common cell with at least six of its atoms to a layer, and never to a smaller one or a multiple of that, even where the two lattices match, so it usually meets the face at many different sites. The work of adhesion is the work to part them, or twice the metal's surface energy if that is less. The contact angle follows from it by the Young–Dupré equation.", "method": "r²SCAN+rVV10 with PAW, in the DFT code. The learned potential PET-MAD searched for the face's reconstruction and the film's placing, and DFT relaxed the lowest that it found, with the ceramic's lower half held and the film's outer layers rigid. There is no dipole correction. The film was laid on two reconstructions. The first is from a search of the face's smallest cell, and the second is the lowest that fits this cell from further searches, of larger cells too. The work is counted from the more stable interface, which is the second, to the lower of the two bare slabs and of the two free films. The structures, the distances and the work before the sides relax are that interface's. Each material's crystal, the ceramic's surface energy and the metal's were calculated once beforehand, and aren't among this design's timed runs. The crystals are from the DFT code, and a surface energy whose method isn't given above is from the DFT code.", "check_against_measurements": {"summary": "The work of adhesion was compared with published wetting, mostly read at second hand (Harding 1970, Ogino 1973, Li 1992, Gladkikh 2015, and others). Nearly all is of liquid drops, whose works were divided by 0.78, the median ratio of the liquids' measured tensions to the calculated surface energies. On 46 pairs, changes were 0.73 J/m² off, against 0.84 for predicting none, but changes of substrate alone were no better than predicting none, and Fe, Co and Ni on silica came out about 1 J/m² too low. So the least change is supported only for a change of metal. A single contact angle, fitted to all pairs, does better, at 0.60. Pairs that reacted in the laboratory were left out, though some are allowed here, such as Ti on MgO. The angle was not scored, and the height and the barrier are unchecked. Three pairs that were found later, on Y₂O₃ and BaTiO₃, were missed by 0.4 to 0.6 J/m², and leave those figures nearly as they are. Only 16 of the listed crystals were compared, so the rest are unchecked, as are films of Sb, Bi and compounds.", "properties": {"work of adhesion": {"bar": "missed, with an error in a change of 0.73 J/m² where at most 0.45 was allowed, and 73% of signs right where 80% were needed", "least_change_taken_as_resolved": "0.8 J/m²"}}, "failed": {"a work of adhesion's change between two substrates": "an error in a change of 0.68 J/m², against a bar of 0.45 and 0.60 for predicting no change"}}, "caution": "Some of these results are doubtful; see the notes after them.", "work_of_adhesion_J_per_m2": 0.26, "work_to_part_J_per_m2": 0.26, "work_to_part_before_sides_relax_J_per_m2": 0.27, "work_to_part_by_PET_MAD_J_per_m2": 0.11, "given_back_as_sides_relax_J_per_m2": {"film": 0.0, "ceramic": 0.0}, "contact_angle_degrees": 149, "metal_surface_energy_J_per_m2": 1.85, "ceramic_surface_energy_mean_of_both_faces_J_per_m2": null, "first_layer_above_highest_ceramic_atom_angstrom": 2.63, "first_layer_to_nearest_ceramic_atom": {"Cu–Si": {"least_angstrom": 3.52, "mean_angstrom": 4.01, "film_atoms": 19, "film_atoms_near_the_least": 9, "near_means_within_angstrom": 0.35}, "Cu–O": {"least_angstrom": 2.64, "mean_angstrom": 3.39, "film_atoms": 19, "film_atoms_near_the_least": 4, "near_means_within_angstrom": 0.35}}, "in_the_top_angstrom_of_a_cell_of_the_bare_face": "6 O and 4 Si, over the 2 cells that the film spans, for the reconstruction under the film", "area_angstrom2": 105.0, "film_principal_strains": [0.0644, -0.0541], "angle_as_laid_between_film_shortest_in_plane_bond_and_face_shortest_repeat_degrees": 17.4, "k_mesh": [4, 2, 1], "electron_barrier_with_HSE06_edges_eV": 2.78, "ceramic_HSE06_gap_on_its_mesh_eV": 7.63, "barrier_range_over_the_middle_atoms_eV": 0.45, "barrier_definition": "The bulk's HSE06 conduction edge, lined up on the electrostatic potential at the slab's middle atoms, less the slab's r²SCAN+rVV10 Fermi level. The range is the span of those atoms' line-ups. That span is between single sites of a thin, relaxed slab, and isn't the mean's error. In 173 test designs the innermost atoms alone moved the mean by at most about 0.25 eV.", "crystals": ["SiO₂ is indexed in P41212, with a = 4.897 Å, c = 6.746 Å, as DFT relaxed it. It started from the Crystallography Open Database's entry 9009686, which PET-MAD relaxed first."], "structure_relaxed_by_PET_MAD": {"cell_angstrom": [[6.925, 0.0, 0.0], [0.0, 15.165, 0.0], [0.0, 0.0, 31.384]], "elements": ["Si", "Si", "O", "O", "O", "O", "O", "O", "Si", "Si", "O", "O", "O", "O", "O", "O", "Si", "Si", "O", "O", "Si", "Si", "O", "O", "Si", "Si", "O", "O", "O", "O", "O", "O", "Si", "Si", "O", "O", "O", "O", "O", "O", "Si", "Si", "O", "O", "Si", "Si", "O", "O", "Si", "Si", "O", "O", "O", "O", "O", "O", "Si", "Si", "O", "O", "O", "O", "O", "O", "Si", "Si", "O", "O", "Si", "Si", "O", "O", "Si", "Si", "O", "O", "O", "O", "O", "O", "Si", "Si", "O", "O", "O", "O", "O", "O", "Si", "Si", "O", "O", "Si", "Si", "O", "O", "Cu", "Cu", "Cu", "Cu", "Cu", "Cu", "Cu", "Cu", "Cu", "Cu", "Cu", "Cu", "Cu", "Cu", "Cu", "Cu", "Cu", "Cu", "Cu", "Cu", "Cu", "Cu", "Cu", "Cu", "Cu", "Cu", "Cu", "Cu", "Cu", "Cu", "Cu", "Cu", "Cu", "Cu", "Cu", "Cu", "Cu", "Cu", "Cu", "Cu", "Cu", "Cu", "Cu", "Cu", "Cu", "Cu", "Cu", "Cu", "Cu", "Cu", "Cu", "Cu", "Cu", "Cu", "Cu", "Cu", "Cu", "Cu", "Cu", "Cu", "Cu", "Cu", "Cu", "Cu", "Cu", "Cu", "Cu", "Cu", "Cu", "Cu", "Cu", "Cu", "Cu", "Cu", "Cu", "Cu"], "positions_angstrom": [[4.87, 2.553, 6.587], [1.407, 10.136, 6.587], [4.514, 3.784, 5.529], [1.052, 11.367, 5.529], [6.15, 6.009, 5.5], [2.687, 13.591, 5.5], [5.914, 1.303, 6.311], [2.451, 8.885, 6.311], [4.799, 5.378, 5.773], [1.336, 12.96, 5.773], [3.436, 1.876, 6.882], [6.899, 9.458, 6.882], [5.54, 3.483, 7.754], [2.077, 11.066, 7.754], [3.511, 6.26, 6.253], [0.048, 13.843, 6.253], [3.191, 7.64, 7.12], [6.654, 0.058, 7.12], [1.288, 3.142, 7.768], [4.75, 10.724, 7.768], [2.195, 1.812, 7.914], [5.657, 9.394, 7.914], [1.179, 0.565, 7.672], [4.642, 8.147, 7.672], [0.019, 3.789, 8.517], [3.481, 11.372, 8.517], [0.3, 5.366, 8.651], [3.763, 12.949, 8.651], [2.214, 7.22, 8.347], [5.677, 14.802, 8.347], [2.909, 1.812, 9.36], [6.372, 9.394, 9.36], [1.39, 6.3, 9.413], [4.853, 13.882, 9.413], [6.722, 3.077, 9.958], [3.26, 10.66, 9.958], [2.387, 5.367, 10.265], [5.85, 12.949, 10.265], [0.516, 7.231, 10.412], [3.979, 14.813, 10.412], [3.456, 1.141, 10.718], [6.918, 8.723, 10.718], [4.715, 4.555, 10.861], [1.253, 12.137, 10.861], [5.622, 3.244, 11.119], [2.16, 10.826, 11.119], [4.715, 1.932, 11.377], [1.253, 9.515, 11.377], [3.463, 5.339, 11.508], [0.0, 12.921, 11.508], [3.945, 6.814, 11.927], [0.491, 14.393, 11.93], [2.32, 1.109, 11.825], [5.788, 8.682, 11.831], [6.329, 3.444, 12.588], [2.869, 11.029, 12.586], [1.431, 0.205, 12.782], [4.888, 7.785, 12.785], [2.643, 4.703, 12.758], [6.1, 12.295, 12.76], [5.766, 6.912, 13.856], [2.332, 14.511, 13.845], [0.552, 1.265, 13.583], [4.02, 8.852, 13.586], [6.822, 2.682, 13.916], [3.36, 10.267, 13.916], [2.098, 6.168, 15.032], [5.576, 13.753, 15.05], [2.284, 4.671, 14.328], [5.75, 12.259, 14.332], [1.006, 3.698, 14.6], [4.469, 11.286, 14.601], [5.771, 7.07, 15.47], [2.341, 14.649, 15.46], [3.39, 0.709, 15.839], [6.817, 8.305, 15.824], [5.6, 2.196, 14.911], [2.129, 9.777, 14.9], [3.658, 4.144, 15.025], [0.203, 11.729, 15.018], [4.745, 1.601, 16.161], [1.258, 9.185, 16.141], [5.769, 5.501, 16.107], [2.337, 13.072, 16.076], [5.574, 0.445, 16.999], [2.065, 8.02, 16.983], [4.606, 3.01, 17.07], [1.135, 10.587, 17.056], [4.45, 4.516, 16.393], [1.013, 12.098, 16.378], [0.883, 0.007, 15.937], [4.312, 7.584, 15.951], [2.926, 6.827, 16.298], [6.426, 14.415, 16.301], [3.377, 5.509, 17.219], [6.904, 13.108, 17.218], [7.258, 4.586, 19.756], [11.65, 3.756, 19.759], [9.064, 2.988, 19.777], [7.975, 6.975, 19.772], [5.46, 6.183, 19.76], [9.83, 5.389, 19.654], [8.73, 9.372, 19.776], [6.153, 8.568, 19.765], [10.574, 7.798, 19.782], [6.882, 10.949, 19.769], [11.277, 10.182, 19.767], [7.613, 13.37, 19.686], [5.048, 12.558, 19.782], [9.46, 11.776, 19.781], [8.37, 15.763, 19.761], [5.776, 14.979, 19.761], [10.167, 14.16, 19.752], [6.566, 17.358, 19.79], [10.866, 16.546, 19.79], [8.71, 4.53, 21.757], [6.137, 3.716, 21.792], [10.509, 2.913, 21.791], [9.422, 6.904, 21.772], [6.867, 6.102, 21.799], [11.225, 5.302, 21.757], [10.148, 9.301, 21.795], [7.594, 8.499, 21.789], [5.046, 7.696, 21.803], [8.32, 10.891, 21.789], [5.772, 10.099, 21.797], [9.03, 13.287, 21.771], [6.513, 12.5, 21.771], [10.872, 11.694, 21.809], [9.774, 15.674, 21.806], [7.222, 14.888, 21.768], [11.603, 14.088, 21.786], [7.964, 17.284, 21.81], [5.405, 16.488, 21.791], [10.114, 4.435, 23.828], [7.563, 3.637, 23.828], [5.011, 2.839, 23.828], [10.843, 6.83, 23.828], [8.292, 6.032, 23.828], [5.74, 5.233, 23.828], [11.572, 9.224, 23.828], [9.021, 8.426, 23.828], [6.469, 7.628, 23.828], [9.75, 10.82, 23.828], [7.198, 10.022, 23.828], [10.479, 13.215, 23.828], [7.927, 12.417, 23.828], [5.376, 11.619, 23.828], [11.208, 15.609, 23.828], [8.656, 14.811, 23.828], [6.105, 14.013, 23.828], [9.385, 17.206, 23.828], [6.834, 16.408, 23.828], [7.198, 4.967, 25.884], [11.572, 4.169, 25.884], [9.021, 3.371, 25.884], [7.927, 7.362, 25.884], [5.376, 6.564, 25.884], [9.75, 5.765, 25.884], [8.656, 9.756, 25.884], [6.105, 8.958, 25.884], [10.479, 8.16, 25.884], [6.834, 11.352, 25.884], [11.208, 10.554, 25.884], [7.563, 13.747, 25.884], [5.011, 12.949, 25.884], [9.385, 12.151, 25.884], [8.292, 16.142, 25.884], [5.74, 15.343, 25.884], [10.114, 14.545, 25.884], [6.469, 17.738, 25.884], [10.843, 16.94, 25.884]]}, "structure_relaxed_by_DFT": {"cell_angstrom": [[6.925, 0.0, 0.0], [0.0, 15.165, 0.0], [0.0, 0.0, 31.384]], "elements": ["Si", "Si", "O", "O", "O", "O", "O", "O", "Si", "Si", "O", "O", "O", "O", "O", "O", "Si", "Si", "O", "O", "Si", "Si", "O", "O", "Si", "Si", "O", "O", "O", "O", "O", "O", "Si", "Si", "O", "O", "O", "O", "O", "O", "Si", "Si", "O", "O", "Si", "Si", "O", "O", "Si", "Si", "O", "O", "O", "O", "O", "O", "Si", "Si", "O", "O", "O", "O", "O", "O", "Si", "Si", "O", "O", "Si", "Si", "O", "O", "Si", "Si", "O", "O", "O", "O", "O", "O", "Si", "Si", "O", "O", "O", "O", "O", "O", "Si", "Si", "O", "O", "Si", "Si", "O", "O", "Cu", "Cu", "Cu", "Cu", "Cu", "Cu", "Cu", "Cu", "Cu", "Cu", "Cu", "Cu", "Cu", "Cu", "Cu", "Cu", "Cu", "Cu", "Cu", "Cu", "Cu", "Cu", "Cu", "Cu", "Cu", "Cu", "Cu", "Cu", "Cu", "Cu", "Cu", "Cu", "Cu", "Cu", "Cu", "Cu", "Cu", "Cu", "Cu", "Cu", "Cu", "Cu", "Cu", "Cu", "Cu", "Cu", "Cu", "Cu", "Cu", "Cu", "Cu", "Cu", "Cu", "Cu", "Cu", "Cu", "Cu", "Cu", "Cu", "Cu", "Cu", "Cu", "Cu", "Cu", "Cu", "Cu", "Cu", "Cu", "Cu", "Cu", "Cu", "Cu", "Cu", "Cu", "Cu", "Cu"], "positions_angstrom": [[4.87, 2.553, 6.587], [1.407, 10.136, 6.587], [4.514, 3.784, 5.529], [1.052, 11.367, 5.529], [6.15, 6.009, 5.5], [2.687, 13.591, 5.5], [5.914, 1.303, 6.311], [2.451, 8.885, 6.311], [4.799, 5.378, 5.773], [1.336, 12.96, 5.773], [3.436, 1.876, 6.882], [6.899, 9.458, 6.882], [5.54, 3.483, 7.754], [2.077, 11.066, 7.754], [3.511, 6.26, 6.253], [0.048, 13.843, 6.253], [3.191, 7.64, 7.12], [6.654, 0.058, 7.12], [1.288, 3.142, 7.768], [4.75, 10.724, 7.768], [2.195, 1.812, 7.914], [5.657, 9.394, 7.914], [1.179, 0.565, 7.672], [4.642, 8.147, 7.672], [0.019, 3.789, 8.517], [3.481, 11.372, 8.517], [0.3, 5.366, 8.651], [3.763, 12.949, 8.651], [2.214, 7.22, 8.347], [5.677, 14.802, 8.347], [2.909, 1.812, 9.36], [6.372, 9.394, 9.36], [1.39, 6.3, 9.413], [4.853, 13.882, 9.413], [6.722, 3.077, 9.958], [3.26, 10.66, 9.958], [2.387, 5.367, 10.265], [5.85, 12.949, 10.265], [0.516, 7.231, 10.412], [3.979, 14.813, 10.412], [3.456, 1.141, 10.718], [6.918, 8.723, 10.718], [4.715, 4.555, 10.861], [1.253, 12.137, 10.861], [5.622, 3.244, 11.119], [2.16, 10.826, 11.119], [4.715, 1.932, 11.377], [1.253, 9.515, 11.377], [3.463, 5.339, 11.508], [0.0, 12.921, 11.508], [3.937, 6.82, 11.904], [0.479, 14.401, 11.903], [2.308, 1.106, 11.804], [5.773, 8.684, 11.806], [6.341, 3.456, 12.57], [2.88, 11.04, 12.568], [1.422, 0.204, 12.774], [4.882, 7.785, 12.775], [2.64, 4.685, 12.733], [6.101, 12.274, 12.736], [5.77, 6.914, 13.822], [2.319, 14.503, 13.818], [0.537, 1.268, 13.548], [4.004, 8.855, 13.55], [6.823, 2.687, 13.907], [3.361, 10.272, 13.907], [2.1, 6.172, 14.983], [5.573, 13.756, 14.994], [2.292, 4.669, 14.314], [5.757, 12.254, 14.318], [1.015, 3.692, 14.58], [4.477, 11.279, 14.58], [5.782, 7.064, 15.447], [2.336, 14.644, 15.444], [3.381, 0.717, 15.78], [6.824, 8.308, 15.775], [5.596, 2.2, 14.872], [2.129, 9.781, 14.865], [3.674, 4.144, 14.98], [0.214, 11.727, 14.98], [4.738, 1.604, 16.128], [1.262, 9.186, 16.118], [5.782, 5.492, 16.056], [2.335, 13.068, 16.042], [5.566, 0.444, 16.942], [2.079, 8.021, 16.932], [4.602, 3.01, 17.018], [1.137, 10.588, 17.012], [4.457, 4.518, 16.362], [1.008, 12.099, 16.357], [0.873, 0.006, 15.891], [4.316, 7.585, 15.892], [2.934, 6.826, 16.259], [6.418, 14.413, 16.264], [3.388, 5.512, 17.154], [6.883, 13.102, 17.157], [7.242, 4.624, 19.767], [11.629, 3.806, 19.804], [9.054, 3.023, 19.783], [7.963, 7.013, 19.787], [5.436, 6.218, 19.781], [9.803, 5.42, 19.745], [8.71, 9.408, 19.804], [6.141, 8.605, 19.779], [10.546, 7.825, 19.803], [6.869, 10.992, 19.799], [11.259, 10.214, 19.776], [7.609, 13.405, 19.762], [5.04, 12.6, 19.786], [9.44, 11.81, 19.793], [8.346, 15.798, 19.775], [5.773, 15.007, 19.797], [10.151, 14.196, 19.768], [6.537, 17.394, 19.795], [10.862, 16.583, 19.811], [8.693, 4.521, 21.788], [6.14, 3.719, 21.809], [10.503, 2.916, 21.809], [9.415, 6.91, 21.798], [6.866, 6.106, 21.811], [11.232, 5.311, 21.793], [10.149, 9.306, 21.81], [7.589, 8.504, 21.805], [5.045, 7.701, 21.815], [8.321, 10.9, 21.807], [5.768, 10.099, 21.809], [9.043, 13.291, 21.8], [6.5, 12.5, 21.795], [10.874, 11.696, 21.813], [9.773, 15.679, 21.816], [7.226, 14.892, 21.798], [11.599, 14.091, 21.803], [7.961, 17.285, 21.813], [5.405, 16.493, 21.806], [10.124, 4.412, 23.833], [7.572, 3.614, 23.833], [5.021, 2.816, 23.833], [10.853, 6.807, 23.833], [8.301, 6.009, 23.833], [5.75, 5.211, 23.833], [11.582, 9.201, 23.833], [9.03, 8.403, 23.833], [6.479, 7.605, 23.833], [9.759, 10.798, 23.833], [7.208, 10.0, 23.833], [10.488, 13.192, 23.833], [7.937, 12.394, 23.833], [5.386, 11.596, 23.833], [11.217, 15.587, 23.833], [8.666, 14.788, 23.833], [6.114, 13.99, 23.833], [9.395, 17.183, 23.833], [6.844, 16.385, 23.833], [7.208, 4.945, 25.889], [11.582, 4.146, 25.889], [9.03, 3.348, 25.889], [7.937, 7.339, 25.889], [5.386, 6.541, 25.889], [9.759, 5.743, 25.889], [8.666, 9.734, 25.889], [6.114, 8.935, 25.889], [10.488, 8.137, 25.889], [6.844, 11.33, 25.889], [11.217, 10.532, 25.889], [7.572, 13.724, 25.889], [5.021, 12.926, 25.889], [9.395, 12.128, 25.889], [8.301, 16.119, 25.889], [5.75, 15.321, 25.889], [10.124, 14.522, 25.889], [6.479, 17.715, 25.889], [10.853, 16.917, 25.889]]}, "notes_on_the_results": {"warnings": ["The face's reconstructions come from short searches, so the film or the bare face may prefer yet another."], "why_null": "Values of ceramic_surface_energy_mean_of_both_faces_J_per_m2 that aren't known to be sound are left out."}, "run_times": ["search of a film's placings with PET-MAD (172 atoms): 159 s on 16 vCPUs (AMD EPYC).", "r²SCAN+rVV10 relaxation of a slab, 5 runs (76 to 172 atoms): 55 to 590 s each on 16 vCPUs (AMD EPYC, Intel Xeon).", "r²SCAN+rVV10 single point of a bare slab, 2 runs (96 atoms): 47 to 50 s each on 16 vCPUs (Intel Xeon).", "r²SCAN+rVV10 single point of a bare film in the DFT code, 2 runs (76 atoms): 106 to 149 s each on 16 vCPUs (Intel Xeon).", "r²SCAN+rVV10 single point of a joined cell, 2 runs (172 atoms): 304 to 308 s each on 16 vCPUs (Intel Xeon).", "r²SCAN+rVV10 single point of a crystal (12 atoms): 40 s on 16 vCPUs (Intel Xeon).", "HSE06 single point of a crystal (12 atoms): 16 s on 16 vCPUs (Intel Xeon).", "search of a film's placings with PET-MAD (172 atoms): 112 s on 16 vCPUs (AMD EPYC).", "r²SCAN+rVV10 relaxation of a joined cell (172 atoms): 430 s on 16 vCPUs (AMD EPYC).", "r²SCAN+rVV10 relaxation of a bare slab, 2 runs (96 atoms): 110 to 203 s each on 16 vCPUs (Intel Xeon).", "r²SCAN+rVV10 relaxation of a bare film in the DFT code, 2 runs (76 atoms): 87 to 121 s each on 16 vCPUs (AMD EPYC, Intel Xeon)."]}